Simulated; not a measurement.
{"formula": "Ba3Eu2MoO9", "space_group": "C2/m", "property": "magnetic ordering temperature, exchange couplings and magnons", "method": {"name": "r²SCAN+U (U = 5.4 eV on Eu) linear response, with a classical Monte Carlo", "program": "The DFT code and UppASD 6.0.2", "known_error": "Our tests had too few crystals with such spins to give its error."}, "notes": ["These values belong to the calculated collinear order, which may well not be the real one, and another order would have others.", "The spins are turned slightly, with all the electrons free to relax, and the energy is mapped on E = −Σ J e·e over pairs of unit vectors, so a positive J favours parallel spins.", "The response is on a k-mesh of 45 points, with 312 empty bands and a smearing of 0.05 eV.", "The Curie–Weiss temperature is much rougher than an ordering temperature, and can have the wrong sign where couplings compete.", "With the same couplings, quantum spins S would have mean-field and Curie–Weiss temperatures (S + 1)/S times as large as these classical ones.", "The model leaves out the spins' dipolar energy, which matters where they order at a few kelvin.", "With a U the couplings and magnons may still be too strong. Classical spins order too low, which can hide that in the temperature.", "The remaining notes are on the crystal's structure and ground state.", "r²SCAN puts Eu's filled 4f levels too high, which narrows the gap of a compound of divalent Eu or closes it, and its volume can be 5% too small. It also binds trivalent Eu too weakly, by about 0.6 eV for each Eu atom beyond its usual error, in our test against measurement.", "Beside the open 4f shell of trivalent Ce, Eu or Yb, the gap in r²SCAN usually opens at the 4f levels, and was 4 to 8 times too narrow in our tests on five oxides.", "r²SCAN can choose the wrong magnetic order, or give one to a crystal that really has none."], "caution": "Some of these results are doubtful; see the notes after them.", "values": {"curie_temperature_K": null}, "structure": {"cell": {"a": 10.593, "b": 6.053, "c": 7.473, "beta": 90.05}, "sites": [["Ba", "2a", 0, 0, 0], ["Ba", "4i", 0.3354, 0, 0.314], ["Eu", "4i", 0.331, 0, 0.823], ["Mo", "2c", 0, 0, 0.5], ["O", "2b", 0, 0.5, 0], ["O", "4e", 0.25, 0.25, 0], ["O", "4i", 0.129, 0, 0.6784], ["O", "8j", 0.0914, 0.2268, 0.3714]], "relaxed_in": "r²SCAN", "starting_structure": "a guess, made by putting other elements into another crystal's structure, and relaxing or resizing it with learned potentials"}, "ground_state": {"method": "r²SCAN", "program": "dft", "energy_above_hull_meV_per_atom": 31, "magnetic_order": "ferromagnetic", "kind_of_order_is_decided_in_this_method": false}, "notes_on_the_results": {"notes": ["None of the figures below is given as a value, since its Eu has the moment of the trivalent ion, whose real orbital moment cancels its spin, so that the real crystal may lack the model's spins on Eu.", "In this calculation it is an insulator. Its spins are Eu 5.99 μB, with what they induce around them.", "The chief couplings in meV, each with the first atom's number of such neighbours: Eu–Eu −0.97 (2 at 4.37 Å), +0.01 (4 at 6.10 Å), −0.05 (2 at 8.53 Å).", "All of one atom's couplings add up to: Eu −1.95 meV. The model fades them out between 7 and 14 Å, and each sum is of the faded ones, though the chief couplings are given whole.", "Cooled in UppASD, the model ends in another collinear order, 2.0 meV per spin below this order. In that state the Eu–Eu pairs at 4.37 Å that are parallel in this order have a mean cosine of −1.00, and the Eu–Eu pairs at 8.53 Å that are parallel in this order have a mean cosine of −1.00.", "In a classical Monte Carlo (UppASD) the cooled state orders at 1.9 K, against 7.9 K in mean field. That state isn't the collinear order that was calculated. Couplings from small turns may not hold so far from the calculated order, so they suggest only that turning some spins would lower it. Its couplings of over a twentieth of the strongest join the spins only into chains. The Monte Carlo's figure then rests on what little holds the order together, and on the shape of the sample that was simulated, so it isn't given as a value. Whether and where the real crystal orders would also depend on quantum fluctuations and on the anisotropy, which is left out. The Curie–Weiss temperature is −7.6 K for these classical spins.", "In our tests this response put near neighbours' couplings up to about 4 meV too far in favour of the order that it started from. With couplings as weak as these, that can decide whether the order is stable, and raise its temperature and its magnons' energies and speeds.", "The remaining notes are on the crystal's structure and ground state.", "The crystal's relaxation began in space group P-3m1 with 15 atoms in the primitive cell, and didn't keep that symmetry.", "Another structure of this formula, one built by analogy with a form of Ba₃Er₂MoO₉, in space group C2/c, lies 19 meV per atom below the crystal.", "Its Eu has a moment of about 6 μB, which marks it as trivalent, or nearly so. The real trivalent ion has no moment in its ground state, since its orbital moment, which is left out here, cancels its spin. r²SCAN also puts its one empty majority-spin 4f level at or just above the Fermi level, which closes any real gap or makes it far too narrow.", "The magnetic order is undecided, since the lowest states are too close to rank with confidence."]}, "run_times": {"this_property": ["r²SCAN+U single point (30 atoms, 45 k-points, spin-polarised, light settings): 12 s on 16 vCPUs (Intel Xeon).", "r²SCAN+U single point with exchange couplings (30 atoms, 45 k-points, spin-polarised): 13 min on 16 vCPUs (Intel Xeon).", "UppASD, classical Heisenberg Monte Carlo temperature scan with the model's ground state (4 spins and 190 couplings per cell, supercells of some thousands of spins): 24 s on 16 vCPUs (AMD EPYC).", "Together these used 3.8 vCPU-hours."]}}